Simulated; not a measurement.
{"material": "amorphous Si₇₁La₁₈B₁₁ oxynitride with 27% N", "nominal_atomic_percent": {"B": 4.18, "La": 6.83, "N": 16.75, "O": 45.29, "Si": 26.95}, "how_its_cells_were_made": "The learned potential PET-MAD-S 1.6 cooled 6 melts of about 101 atoms (starting temperature 4200 to 4500 K) at 120 K/ps, with its pressure corrected to DFT's, to 45% of their starting temperature, and then to 300 K in a few ps. VASP, in r²SCAN+rVV10 without spin, then relaxed each glass's atoms and volume at 0 K. Springs kept the hot anions from pairing. So fast a quench leaves more disorder than a real glass has, and the composition may really crystallise or unmix.", "caution": "Some of these results are doubtful; see the notes after them.", "cell": "Number 6 of 6. One cell's values scatter about the glass's.", "atoms_in_the_cell": {"B": 4, "La": 7, "N": 17, "O": 45, "Si": 27}, "structure": {"method": "A learned potential's quench, last relaxed in r²SCAN+rVV10 by our DFT code.", "cubic_cell_side_angstrom": 10.97, "positions_angstrom": {"B": [[4.11, 3.71, 2.99], [8.42, 6.89, 3.48], [1.79, 1.77, 5.37], [7.37, 3.04, 6.02]], "La": [[6.1, 5.14, 4.65], [5.72, 1.24, 2.43], [3.02, 6.95, 3.13], [10.62, 8.13, 1.82], [9.75, 1.68, 5.25], [7.41, 5.35, 8.6], [7.68, 9.68, 10.28]], "N": [[9.5, 1.72, 7.91], [8.16, 0.3, 3.65], [3.78, 7.05, 0.7], [8.21, 7.82, 2.56], [8.11, 10.17, 7.92], [2.06, 0.77, 8.17], [7.24, 1.67, 6.63], [2.51, 10.32, 10.5], [9.9, 10.34, 1.31], [5.47, 3.79, 2.55], [9.71, 1.85, 1.67], [5.73, 3.41, 8.77], [1.48, 0.75, 1.69], [8.54, 5.91, 4.34], [0.12, 0.93, 10.21], [0.31, 5.89, 3.33], [1.14, 8.12, 6.07]], "O": [[1.68, 5.69, 1.13], [9.64, 8.11, 10.37], [4.53, 1.23, 10.09], [4.09, 10.71, 1.31], [10.27, 4.63, 1.08], [3.5, 2.41, 2.8], [2.9, 1.02, 5.61], [4.62, 5.27, 7.35], [7.14, 1.12, 9.36], [6.13, 5.41, 0.29], [3.57, 4.69, 3.73], [7.93, 3.95, 1.52], [1.24, 7.53, 10.47], [1.25, 3.41, 2.09], [10.12, 3.69, 4.47], [7.66, 7.45, 7.61], [0.49, 9.5, 8.9], [2.92, 5.6, 9.58], [7.36, 9.2, 5.49], [1.16, 2.5, 6.33], [5.3, 6.77, 9.38], [10.57, 5.78, 6.04], [6.16, 9.48, 3.11], [10.66, 8.93, 3.89], [7.48, 4.24, 6.69], [0.62, 3.12, 8.85], [6.15, 2.69, 0.31], [1.26, 1.82, 4.13], [3.12, 7.39, 7.8], [9.29, 3.11, 10.26], [4.95, 2.89, 6.1], [3.22, 9.65, 6.71], [3.71, 7.5, 5.22], [10.82, 6.97, 8.31], [7.37, 0.3, 1.11], [3.08, 3.27, 7.92], [6.32, 7.96, 0.75], [2.01, 9.02, 2.06], [5.73, 0.36, 4.82], [4.76, 0.62, 7.3], [9.72, 8.43, 6.35], [5.62, 6.89, 3.08], [5.33, 9.7, 10.01], [7.24, 3.06, 4.68], [0.13, 10.8, 5.78]], "Si": [[4.6, 3.61, 7.58], [9.31, 3.34, 0.93], [1.88, 2.07, 2.65], [8.73, 0.37, 2.04], [2.43, 6.48, 10.89], [10.29, 2.19, 9.28], [1.71, 2.45, 7.89], [10.85, 7.18, 6.72], [2.44, 10.34, 1.27], [7.0, 10.25, 4.32], [5.87, 2.1, 9.77], [5.65, 1.34, 6.16], [4.2, 10.66, 10.53], [8.12, 8.84, 6.92], [6.35, 4.06, 1.19], [5.28, 6.84, 0.1], [3.2, 0.21, 7.01], [3.97, 6.26, 8.51], [0.03, 9.29, 5.38], [2.82, 8.12, 6.38], [0.59, 4.87, 2.04], [8.05, 0.9, 7.95], [6.55, 8.03, 2.41], [1.28, 10.85, 9.43], [0.03, 8.06, 9.51], [10.16, 5.28, 4.5], [10.85, 0.73, 0.94]]}}, "density": {"method": "The volume that VASP's r²SCAN+rVV10 gave after the learned potential's quench.", "known_error": "It was 4% from the measured density (root mean square) in 45 oxide glasses and dense films.", "g_per_cm3": 3.44}, "thermal_conductivity": {"method": "Calculated by the harmonic theory of Allen and Feldman, in r²SCAN+rVV10 without spin, by our plane-wave PAW DFT code. That relaxed the cell's atoms again at its volume, to 0.003 eV/Å, and found its force constants by perturbation theory, at 500 eV and Γ. They were interpolated to 4×4×4 wavevectors, with the long-ranged forces of the Born charges. A mode's diffusivity sums its couplings to the others by the heat flux, and we gave that sum's delta function a Gaussian's standard deviation of 1.5 meV, which is four spacings of the lower half of the modes. The modes have Bose–Einstein statistics, and the structure is frozen at every temperature. Anharmonicity, the long free paths of sound waves, any electrons' heat and a film's interfaces are left out.", "known_error": "It usually reads low, and it failed its check on films. For about 55 bulk oxide glasses at room temperature, it gave a median 0.8 of the measured value, and 0.65 to 1.1 for eight in ten. About a quarter of those were measured as diffusivities, which we multiplied by our own heat capacities. For 19 oxide and nitride films the median was 0.8 too, but that range was 0.5 to 1.6, and it predicted the changes between one laboratory's films no better than assuming none. In–Zn and In–Ga–Zn oxides read 0.45 to 0.75, and no oxide of Hf or Zr could be checked. Other temperatures are nearly unchecked, and the cold values can be much lower still, as Si₃N₄'s was at 100 K.", "at_300_k_w_per_m_k": 0.789, "along_x_y_and_z_at_300_k_w_per_m_k": [0.824, 0.74, 0.804], "by_temperature_w_per_m_k": {"100 K": 0.378, "150 K": 0.535, "200 K": 0.647, "250 K": 0.729, "300 K": 0.789, "400 K": 0.871, "500 K": 0.922, "600 K": 0.955}}, "dielectric_response": {"method": "Perturbation theory in r²SCAN+rVV10 by our DFT code, on a shifted 2×2×2 mesh, with the ions' part from the harmonic modes at Γ. One soft mode can dominate that part in a cell.", "known_error": "These weren't themselves checked against measurements. In 356 oxide cells both constants were a median 2% above those of a method in VASP, whose static constant erred by about 25% against measured oxides. That one was 1.6 to 1.8 times too high for five of nine films with much La or Zr, and only 0.4 to 0.6 of the four highest measured constants, those of Nb₂O₅, SrTa₂O₆, LaLuO₃ and a bismuth borate.", "electronic_dielectric_constant": 3.09, "static_dielectric_constant": 8.72, "mean_born_charges_e": {"B": 1.95, "La": 4.0, "N": -2.22, "O": -1.92, "Si": 3.26}}, "notes_on_the_results": {"caution": ["In this cell, as last relaxed in r²SCAN+rVV10 by our DFT code, boron has only two neighbours within 2 Å at 1 of 4 sites. The learned potential's fast quench often leaves such atoms, which a real glass needn't have. In r²SCAN+rVV10, cells with them typically have a harmonic mode at 1,800 to 2,100 cm⁻¹, which cells without them lack."]}, "run_times": ["r²SCAN+rVV10 relaxation, perturbation theory with a field and Allen–Feldman sums in our DFT code (100 atoms): 465 s on 16 vCPUs (AMD EPYC)."]}